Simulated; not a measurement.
{"formula": "MgRu2O8", "space_group": "P1", "property": "surface energy and band edges", "of": {"face": "(0 1 0)", "terminations": ["O, with Ru at 1.74 Å beneath it as cut", "O, with RuO at 1.54 Å beneath it as cut"]}, "method": {"name": "r²SCAN+rVV10 on a slab", "program": "dft"}, "notes": ["The cut isn't flat, but goes round some atoms.", "The cut breaks 2.8 Mg–O (1.98 Å) and 2.8 Ru–O (2.46 Å) bonds per nm², for the two new faces together.", "The slab's two sides differ, so its energy and stress are their means, and any pair of numbers is in the order of the terminations.", "The slab is bare and stoichiometric. A learned potential (PET-OMat) chose its cut and starting positions, from which r²SCAN+rVV10 relaxed it, with its middle held.", "The remaining notes are on the crystal's structure and ground state.", "Without a U, the gap in r²SCAN+rVV10 of a compound with moments on an open d shell can be several times too narrow.", "r²SCAN+rVV10 can choose the wrong magnetic order, or give one to a crystal that really has none."], "caution": "Some of these results are doubtful; see the notes after them.", "structure": {"cell": {"a": 5.471, "b": 5.574, "c": 6.873, "alpha": 70.9, "beta": 72.42, "gamma": 67.31}, "sites": [["Mg", "1a", 0, 0, 0], ["Ru", "1a", 0.3112, 0.2655, 0.4913], ["Ru", "1a", 0.6865, 0.6615, 0.0789], ["O", "1a", 0.0498, 0.2632, 0.7068], ["O", "1a", 0.2395, 0.1875, 0.3024], ["O", "1a", 0.3554, 0.5736, 0.4053], ["O", "1a", 0.3842, 0.8596, -0.0062], ["O", "1a", 0.5913, 1.0347, 0.5695], ["O", "1a", 0.7882, 0.7722, 0.2443], ["O", "1a", 0.773, 0.314, 0.1177], ["O", "1a", 0.9264, 0.7649, 0.8604]], "relaxed_in": "r²SCAN+rVV10", "starting_structure": "a calculated one from the Materials Project", "slab": {"atoms": 55, "thickness_A": 25.0, "surface_cell": {"a": 5.47, "b": 6.87, "gamma": 107.6}}}, "values": {"mean_surface_energy_J_per_m2": null, "ionisation_energy_eV": null, "electron_affinity_eV": null}, "ground_state": {"method": "r²SCAN+rVV10", "program": "dft", "energy_above_hull_meV_per_atom": 245, "magnetic_order": "ferromagnetic", "kind_of_order_is_decided_in_this_method": false}, "notes_on_the_results": {"notes": ["More than 3.5 Å below the face, neighbouring atoms move 0.5 Å against each other as the slab relaxes, so it may no longer be a piece of this crystal. So its figures are unreliable, and none is given as a value.", "The remaining notes are on the crystal's structure and ground state.", "The crystal's relaxation moved far from the starting structure.", "The crystal's strongest bonds, judged by their lengths, formed layers before its relaxation, and now form a three-dimensional network.", "Started from a learned potential's guess instead, DFT relaxes the crystal into another form, with space group P1 and 13.56 Å³ per atom, which is 43 meV per atom lower.", "Another structure of this formula, one from the Materials Project in space group C2/m, lies 84 meV per atom below the crystal.", "The ground state leaves out spin–orbit coupling, which is strong on Ru, and can change or remove the moments, and with them the order and any gap."], "on_the_method": {"known_error": "None applies, since it gives no value."}}, "run_times": {"this_property": ["The learned potential PET-OMat, first guess at the structure, which DFT may not use (11 atoms): 15 s on 4 vCPUs (AMD EPYC).", "The learned potential PET-OMat, screening and relaxations of candidate slabs, 3 runs (at most 96 atoms): from 2.3 min (1 face) to 12 min (14 faces) on 16 vCPUs (AMD EPYC), summing to 19 min.", "r²SCAN+rVV10 single point, 28 runs (spin-polarised): from 19 s (11 atoms, 210 k-points) to 11 min (66 atoms, 54 k-points, cell with vacuum) on 16 vCPUs, summing to 1.8 h.", "r²SCAN+rVV10 single point, 2 runs (110 atoms, 50 k-points, spin-polarised, cell with vacuum): 11 min each on 32 vCPUs (AMD EPYC).", "r²SCAN+rVV10 relaxation in a fixed cell, 16 runs (spin-polarised, cell with vacuum): from 62 s (22 atoms, 20 k-points, 9 steps) to 57 min (110 atoms, 21 k-points, 29 steps) on 16 vCPUs (AMD EPYC), summing to 2.7 h.", "r²SCAN+rVV10 single point with band energies, 3 runs (spin-polarised): from 14 s (11 atoms, 120 k-points, bands at 1 k-point) to 9.5 min (66 atoms, 54 k-points, bands at 17 k-points, cell with vacuum) on 16 vCPUs (AMD EPYC), summing to 13 min.", "r²SCAN+rVV10 single point with band energies (11 atoms, 48 k-points, bands at 1 k-point, spin-polarised): 21 s on 4 vCPUs (AMD EPYC).", "HSE06 single point with band energies, 2 runs (11 atoms, 48 k-points, bands at 5 k-points, spin-polarised): 45 to 57 s each on 16 vCPUs (AMD EPYC).", "PBEsol+U single point, 4 runs (11 atoms, 18 k-points, spin-polarised): 6 to 9 s each on 4 vCPUs (AMD EPYC), summing to 31 s.", "PBEsol+U search for the lowest filling of the orbitals (11 atoms, 18 k-points, spin-polarised, light settings): 56 s on 4 vCPUs (AMD EPYC).", "HSE06 single point with band energies (11 atoms, 48 k-points, bands at 7 k-points, spin-polarised): 63 s on 16 vCPUs (AMD EPYC).", "HSE06 single point, 2 runs (spin-polarised, cell with vacuum): 2.1 min (22 atoms, 16 k-points) and 5.8 min (44 atoms, 12 k-points) on 16 vCPUs (AMD EPYC).", "Together these used 95 vCPU-hours.", "These runs were for 5 cuts of its faces together."]}}